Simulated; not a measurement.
{"formula": "MgCd2ZnSe4", "space_group": "I-4", "property": "point defect", "of": {"defect": "N on Se's site"}, "method": {"name": "HSE06 supercell at one k-point, with the atoms held where r²SCAN+rVV10 left them after a search in PBEsol, and corrected for its size", "program": "VASP 6.6.1, with our DFT code for the band gap and the permittivities, and pydefect 0.10.1 for the correction", "known_error": "Only two deep acceptors' levels were checked, which were 0.06 and 0.13 eV deeper than measured; it binds localised holes less deeply than our study in r²SCAN, by up to 2 eV in the widest gaps."}, "notes": ["Charges from +3 to −1 were calculated, in a supercell of 48 atoms whose images lie 11.1 Å apart. There, at one mean-value k-point, away from Γ, VASP relaxed 14 defect structures with PBEsol, and then, with r²SCAN+rVV10, the best at each charge that the defect held. A relaxation stops, often at its first step in the second functional, once it is predicted to gain under 4 meV more in the first or 8 meV in the second, and that gain is counted. One that runs out of steps may have up to 50 meV left. The size correction (after Kumagai and Oba) uses a static permittivity of 8.8.", "Only the nearest neighbours are listed, so longer bonds may be left out.", "The remaining notes are on the crystal's structure and ground state.", "The gap in r²SCAN+rVV10 is typically 20 to 30% too narrow, by our tests."], "values": {"host_band_gap_eV": 2.23, "stable_charges": [1, -1], "transition_levels": [{"charges": "+1/-1", "above_valence_band_eV": 0.43, "below_conduction_band_eV": 1.8}]}, "structure": {"cell": {"a": 5.946, "c": 11.843}, "sites": [["Mg", "2a", 0, 0, 0], ["Cd", "2b", 0, 0, 0.5], ["Cd", "2c", 0, 0.5, 0.25], ["Zn", "2d", 0, 0.5, 0.75], ["Se", "8g", 0.2299, 0.2579, 0.8716]], "relaxed_in": "r²SCAN+rVV10", "starting_structure": "a calculated one from the Open Quantum Materials Database"}, "ground_state": {"method": "r²SCAN+rVV10", "program": "our DFT code", "energy_above_hull_meV_per_atom": 12, "magnetic_order": "none"}, "notes_on_the_results": {"notes": ["VASP then ran HSE06 on three of the defect's structures and on the perfect cell, with the atoms held. Those are the states that were stable in r²SCAN or might become so, and the hybrid hasn't tested any other charge. The valence-band top is the perfect cell's highest level, moved by r²SCAN's step from its k-point to the true top, and the gap of 2.2 eV is HSE06's by our DFT code.", "As the Fermi level rises through the gap, the defect's charge goes from +1 to −1. (+1/−1) lies 0.43 eV above the valence-band top and 1.80 eV below the conduction-band bottom. It takes more than one electron at once (negative U), and there the charge 0 lies 0.15 eV higher.", "Counting from the valence-band top, the study from r²SCAN+rVV10's energies, in the same gap, has (+1/0) unsettled at 0.09 eV; (0/−1) at 0.36 eV. That study's energy at a charge of 0 isn't plain r²SCAN's, whose self-interaction tends to spread a carrier. The trapped hole's energy is taken from its orbital, as calculated in the same structure without that carrier.", "At a charge of −1, it has 1 Zn at 1.94 Å, 1 Mg at 2.01 Å and 2 Cd at 2.20 Å, where Se had 1 Zn at 2.45 Å, 1 Mg at 2.56 Å and 2 Cd at 2.64 Å. At a charge of +1, it has 1 Zn at 1.99 Å, 1 Se at 2.00 Å, 1 Mg at 2.07 Å and 1 Cd at 2.25 Å, where Se had 1 Zn at 2.45 Å, 1 Mg at 2.56 Å and 2 Cd at 2.64 Å (of which 1 Cd is now 4.39 Å away), and lies 1.1 Å off the site, and one Se atom has moved 1.0 Å towards the defect's site.", "With self-interaction taken out, the study in r²SCAN traps a hole 0.36 eV from the valence-band top, at a charge of 0. Methods can differ by half an eV or more on such a carrier, even on one structure."]}, "run_times": {"this_property": ["Our DFT code, r²SCAN single point, 2 runs (8 atoms): 6 s (4×4×4 k-mesh) and 14 s (200 k-points) on 4 vCPUs.", "Our DFT code, r²SCAN single point with band energies, 3 runs (8 atoms): from 11 s (4×4×4 k-mesh, bands at 62 k-points) to 14 s (5×5×5 k-mesh, bands at 4 k-points) on 4 vCPUs, summing to 39 s.", "Our DFT code, HSE06 single point (8 atoms, 4×4×4 k-mesh): 39 s on 16 vCPUs (AMD EPYC).", "Our DFT code, r²SCAN DFPT Γ-point phonons, permittivity and Born charges with their ground state (8 atoms, 75 k-points, further k-points of its own for the field's response): 43 s on 16 vCPUs (AMD EPYC).", "pydefect, finite-size charge corrections, 21 runs: 2 to 3 s each on 4 vCPUs, summing to 44 s.", "Its runs, timed or not, include those on the perfect crystal, and the semilocal search for the defect's structures."]}}